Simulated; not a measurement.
{"formula": "ScMgIrPt", "space_group": "F-43m", "property": "Bader charges", "method": {"name": "r²SCAN, with Bader's analysis of the density", "program": "our DFT code", "known_error": "In our tests on over 100 crystals, our DFT code's and VASP's mean charges of an element differed by 0.01 e in the median, and by about 0.3 e at most, in perchlorates, where our DFT code's match a calculation with all the electrons."}, "notes": ["A Bader charge is not an oxidation state: in a salt it's usually smaller, and in an alloy it also counts how the atoms share the space.", "Our own script averages the atoms' charges, and gives any maximum of the density on a bond between two like atoms of a non-metal or metalloid to those atoms.", "Electrons between the atoms, as in an electride, count as an atom's unless the density has a maximum there.", "The values leave out spin–orbit coupling."], "structure": {"cell": {"a": 6.353}, "sites": [["Sc", "4a", 0, 0, 0], ["Mg", "4b", 0.5, 0.5, 0.5], ["Ir", "4c", 0.25, 0.25, 0.25], ["Pt", "4d", 0.75, 0.75, 0.75]], "relaxed_in": "r²SCAN", "starting_structure": "a calculated one from the Alexandria database"}, "values": {"mean_charges_e": {"Sc": 1.65, "Mg": 1.62, "Ir": -1.66, "Pt": -1.61}, "mean_basin_volumes_Å3": {"Sc": 9.3, "Mg": 5.1, "Ir": 25.1, "Pt": 24.6}}, "ground_state": {"method": "r²SCAN", "program": "our DFT code", "energy_above_hull_meV_per_atom": 59, "magnetic_order": "none"}, "notes_on_the_results": {"notes": ["The remaining notes are on the crystal's structure and ground state.", "Spin–orbit coupling takes the ground state's density of states at the Fermi level from 0.26 to 0.19 per eV per atom."]}, "run_times": {"this_property": ["Our DFT code, r²SCAN single point with Bader charges (4 atoms, 15×15×15 k-mesh): 25 s on 4 vCPUs (Intel Xeon)."]}}